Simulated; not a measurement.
{"step": "H2* → 2 H*", "covered_by": "Cl*, 11 in the cell, or 9.5 a nm²", "face": "NiSi₂(111)", "about": "Part of a network of reactions for the thermal atomic layer deposition of NiSi2 on itself. The slab was cut from the crystal at rev-vdW-DF2's lattice (a = 5.437 Å), and is 10.9 Å thick, with its lowest 50% of atoms held and Si outermost. In rev-vdW-DF2 it had the lowest surface energy of 18 endings of 9 low-index faces that aren't polar, each in its smallest cell, at chemical potentials midway between those of the film's equilibria with its two neighbouring solids. In rev-vdW-DF2's tests of this slab with Cl, CO and an adatom, a finer k-mesh than the energies' moved an energy of adsorption by up to 0.02 eV (2.5%), a wider cell (where the site was the same) by 0.009 eV (1.1%), and more held layers by 0.01 eV (1.2%), where the percentages are of those energies' mean size.", "method": "Plane-wave PAW DFT in our DFT code. rev-vdW-DF2 made the structures and vibrations, from starts that learned potentials proposed, and r²SCAN+rVV10, optB88-vdW and RPBE are single points on those structures. optB88-vdW is close kin to rev-vdW-DF2, so their agreement shows little. RPBE has no dispersion, so it binds large fragments too weakly, to the slab and to each other. A star marks what is adsorbed. Energies are electronic, with no zero-point energy unless they say so. PET-MAD ran with D3 dispersion. The slab is Ni36Si72, with its lowest 54 atoms held, in a cell of 1.15 nm² by 30 Å, with a dipole correction. Its k-mesh is 2×2 shifted for structures and 3×3 shifted for energies, which are extrapolated from a Gaussian smearing of 0.2 eV. Each energy had a search for lower electronic states. rev-vdW-DF2's also tested for a magnet, and the other methods have spin only where it found one. In a bond or a structure the slab's atoms are marked (s) and the layer's (l), and z is from the slab's highest atom under the layer alone. Atoms count as bonded within 1.22 times the sum of their covalent radii plus 0.1 Å, and hollows of different stacking aren't told apart. Wavenumbers are with the slab held still, so by the reduced mass the stretch of a bond to one of its atoms is too low, by up to about half where that atom is much the lighter. The layer is held still too, so the stretch of a heavy atom's bond to one of its light atoms can be several times too low. The layer's copies are spectators, and whatever the equation names is added to them. Every structure has that same count, which stay whole on the slab but are arranged anew, and its energy is taken against the layer alone, as its own search arranged it, which needn't be the lowest way. What is added can squeeze the spectators into the rest of a small cell, which can cost more than on a wide face at this coverage. Only a metal atom that is added, bare or in a complex, may bond to spectators, and not if one of its ligands is their like. Any other bond to one counts as another species, and so as another step. Whether such a layer would form, or last at a process's temperature, isn't tested here. Each reactant and product is at its lowest found, in a cell of its own with the whole layer. But H2* was sought by landing the free molecule, so a lower form may lie behind a barrier. A path may pass through such a form, and the values still count from the given one.", "the_layer_alone_in_rev-vdW-DF2": {"copies_by_their_bonds": {"Cl to 1 Si": 9, "Cl to 1 Ni and 1 Si": 2}, "it_rebuilds_the_face": "It moves atoms of the slab by up to about 1.1 Å."}, "search": "The learned potential PET-MAD began 18 scans and 40 guesses with the bonds half made, tried tops in 112 further arrangements of the spectators, and refined the lowest. DFT tried 2 of its lowest paths, and a lower one may exist. Moves between sites, of the spectators too, are taken to be faster than the step.", "known_errors": ["Against 15 barriers of small molecules on Ru, Rh, Ir and NiAl, derived from measurements (three are those of functionals that match molecular beams, one of them RPBE), the mean absolute error was 0.41 eV (46% of the mean size) in rev-vdW-DF2, 0.50 (55%) in r²SCAN+rVV10, 0.35 (39%) in optB88-vdW and 0.16 (18%) in RPBE. On average rev-vdW-DF2 put the 7 from the gas 0.56 eV (77%) too low, the 5 splittings on the surface 0.29 eV (31%) too low and the 3 recombinations 0.28 eV (22%) too high. In rev-vdW-DF2, 29 differences between them of over 0.2 eV (0.87 on average) were 58% off, and 86% had the right sign. So rev-vdW-DF2 missed our pass mark (0.2 eV and 25%, with differences under 50% off and 85% right in sign). RPBE met it. Trends between faces are barely tested. No measured case had a halogen, a precursor or a large ligand, or was on Mo or a silicide.", "That check is of clean faces. Among spectators only two values were checked, water's binding among O on Ru and CO's barrier to burning among O on Rh (with 0.44 of a layer, against the measured 0.5), and the mean absolute error was 0.18 eV (20% of the mean size) in rev-vdW-DF2, 0.33 (37%) in r²SCAN+rVV10, 0.18 (21%) in optB88-vdW and 0.27 (30%) in RPBE. These are too few for a pass.", "A lower arrangement may exist. A fragment that is no step's reactant has seldom had such a start.", "Of 161 random states and tops on covered faces, a search twice as long from another seed found one lower by over 0.1 eV for 29 (18%), by 1.12 eV at most, and only a higher one for 25. It found one for 1 of the 2 that had none.", "In 14 random cases with no spin in the narrower cells, VASP's r²SCAN+rVV10 gave the saddles' heights over their two ends within 0.008 eV of this program's on average (1.0% of their mean size), and 0.04 eV at worst."], "outcome": "The top is a saddle that was converged on DFT's forces, with a negative curvature along its mode. DFT relaxations from its two sides gave the structures before and after it. Those could stop at 0.05 eV/Å, so either may be a shelf and no true minimum. It's the highest point of a path of several stages, not all of which DFT followed.", "top_above_the_reactants_eV": {"covered": {"rev-vdW-DF2": 0.99, "r²SCAN+rVV10": 0.94, "optB88-vdW": 1.1, "RPBE": 1.25, "range": "0.31 eV, 29% of their mean size (0.16 eV without RPBE)"}, "clean": {"rev-vdW-DF2": 0.8, "r²SCAN+rVV10": 0.79, "optB88-vdW": 0.83, "RPBE": 0.91}}, "top_above_the_free_molecule_eV": {"covered": {"rev-vdW-DF2": 0.93, "r²SCAN+rVV10": 0.89, "optB88-vdW": 1.03, "RPBE": 1.25, "range": "0.36 eV, 35% of their mean size (0.14 eV without RPBE)", "signs": "agree"}, "clean": {"rev-vdW-DF2": 0.75, "r²SCAN+rVV10": 0.74, "optB88-vdW": 0.76, "RPBE": 0.92}}, "top_above_the_products_eV": {"covered": {"rev-vdW-DF2": 1.1, "r²SCAN+rVV10": 1.26, "optB88-vdW": 1.24, "RPBE": 1.17, "range": "0.16 eV, 13% of their mean size (0.16 eV without RPBE)"}, "clean": {"rev-vdW-DF2": 1.32, "r²SCAN+rVV10": 1.58, "optB88-vdW": 1.36, "RPBE": 1.36}}, "reaction_energy_eV": {"covered": {"rev-vdW-DF2": -0.12, "r²SCAN+rVV10": -0.33, "optB88-vdW": -0.14, "RPBE": 0.08, "range": "0.41 eV, 245% of their mean size (0.21 eV without RPBE)", "signs": "differ, but only by RPBE's"}, "clean": {"rev-vdW-DF2": -0.52, "r²SCAN+rVV10": -0.79, "optB88-vdW": -0.54, "RPBE": -0.45}}, "rise_of_the_top_from_the_clean_face_eV": {"rev-vdW-DF2": 0.18, "r²SCAN+rVV10": 0.15, "optB88-vdW": 0.26, "RPBE": 0.33, "range": "0.18 eV, 78% of their mean size (0.11 eV without RPBE)", "signs": "agree"}, "rates": {"about": "By transition-state theory, at kT/h over the highest in free energy of the top and the two sides, with no tunnelling, diffusion or count of equivalent paths. Where two fragments meet, a constant is per site, and is to be multiplied by both coverages. The adsorbate's atoms vibrate harmonically on a rigid slab, with imaginary modes and those under 50 cm⁻¹ raised to that, which understates the entropy of what is loosely bound. They leave out the layer's own vibrations and the entropy of its arrangements.", "°C": [200, 300, 400], "forward": {"rev-vdW-DF2_zero_point_change_to_the_top_eV": 0.02, "rev-vdW-DF2_prefactor_over_the_top_at_300_°C_per_s": "2.8e+10", "log10_rate_constant_per_s": {"rev-vdW-DF2": [-0.1, 1.6, 2.8], "r²SCAN+rVV10": [0.4, 2.0, 3.2], "optB88-vdW": [-1.3, 0.6, 1.9], "RPBE": [-2.9, -0.7, 0.9], "range": [3.3, 2.7, 2.3], "range_without_RPBE": [1.7, 1.4, 1.3]}}, "backward": {"rev-vdW-DF2_zero_point_change_to_the_top_eV": -0.09, "rev-vdW-DF2_prefactor_over_the_top_at_300_°C_per_s": "1.7e+13", "log10_rate_constant_per_s": {"rev-vdW-DF2": [2.3, 4.3, 5.7], "r²SCAN+rVV10": [0.6, 2.9, 4.5], "optB88-vdW": [0.8, 3.1, 4.7], "RPBE": [1.6, 3.7, 5.2], "range": [1.7, 1.4, 1.2], "range_without_RPBE": [1.7, 1.4, 1.2]}}, "from_the_gas": {"about": "Of an ideal gas that is trapped at every collision, and then either leaves or takes this step, on 15 sites a nm². It assumes a free way to where the path begins, which may be a ready hole in the layer, so the real chance may be orders of magnitude lower.", "collisions_per_site_and_s_at_10_Pa": [57000.0, 52000.0, 48000.0], "log10_chance_per_collision_if_the_way_in_is_free": {"rev-vdW-DF2": [-11.9, -10.2, -8.9], "r²SCAN+rVV10": [-11.5, -9.8, -8.6], "optB88-vdW": [-12.9, -11.0, -9.6], "RPBE": [-15.4, -13.0, -11.3], "range": [3.9, 3.2, 2.7], "range_without_RPBE": [1.4, 1.2, 1.0]}}}, "in_rev-vdW-DF2": {"apart": {"H2*": "it lies clear of the slab", "H*": "H to 1 Ni and 1 Si"}, "along_the_path": {"before": {"eV_against_the_top_on_the_structures_mesh": -0.09, "parting_H1–H2_Å": 0.86, "bonded": "H to 1 Ni (×2)"}, "top": {"eV_against_the_top_on_the_structures_mesh": 0.0, "parting_H1–H2_Å": 1.14, "bonded": "H to 1 Ni (×2)"}, "after": {"eV_against_the_top_on_the_structures_mesh": -0.32, "parting_H1–H2_Å": 1.94, "bonded": "H to 1 Ni and 1 Si (×2)"}}, "at_the_top": {"bonds_to_the_slab_Å": {"H1–Ni(s)": [1.53], "H2–Ni(s)": [1.54]}, "bader_charge_e": -0.2, "bader_charges_e": {"H1": -0.08, "H2": -0.12}, "work_function_eV": {"the_layer_alone": 5.68, "with_it": 5.56}, "wavenumbers_cm-1": "754i 400 515 684 1742 1820", "to_the_nearest_spectators_Å": ["H1–Cl(l) 2.50", "H2–Cl(l) 2.55", "H1–Cl(l) 2.97"], "structure_Å": "H1 0.00 0.00 0.19; H2 1.14 0.02 0.16; Ni(s) 0.51 0.25 -1.23; Cl(l) -1.99 -0.83 1.45; Cl(l) 3.02 -0.97 1.57; Cl(l) 0.43 2.64 1.47"}}, "notes_on_the_results": {"doubts": ["H2*, with the layer, moves an atom of the slab by about 1.06 Å, so it doesn't simply lie on the face as that was cut.", "H*, with the layer, moves an atom of the slab by about 1.37 Å, so it doesn't simply lie on the face as that was cut.", "The top, with the layer, moves an atom of the slab by about 1.06 Å, so it doesn't simply lie on the face as that was cut."]}, "run_times": ["a search for a fragment's layers with the learned potential PET-MAD (126 atoms): 3,204 s on 16 vCPUs (AMD EPYC).", "anneals by molecular dynamics, and relaxations with a learned potential, and not DFT (119 atoms): 71 s on one shared H100.", "relaxations with a learned potential, and not DFT (119 atoms): 1 s on one shared H100.", "rev-vdW-DF2 relaxation of a slab in our DFT code, 5 runs (119 atoms): 93 to 132 s each on 16 vCPUs (AMD EPYC, Intel Xeon).", "rev-vdW-DF2 single point on a slab in our DFT code, with a search for lower electronic states, 4 runs (119 to 121 atoms): 76 to 462 s each on 16 vCPUs (AMD EPYC, Intel Xeon).", "a search for a fragment's poses with the learned potential PET-MAD (110 atoms): 163 s on 16 vCPUs (Intel Xeon).", "a search for a step's saddles with the learned potential PET-MAD, 2 runs (110 to 121 atoms): 1,164 to 2,363 s each on 16 vCPUs (AMD EPYC).", "a search for a fragment's poses among spectators with the learned potential PET-MAD (121 atoms): 489 s on 16 vCPUs (AMD EPYC).", "rev-vdW-DF2 search for a saddle and its ends in our DFT code, with the learned potential PET-MAD choosing the steps (121 atoms): 767 s on 16 vCPUs (AMD EPYC).", "r²SCAN+rVV10 single point on a slab in our DFT code, with a search for lower electronic states, 2 runs (119 to 121 atoms): 187 to 258 s each on 16 vCPUs (AMD EPYC).", "optB88-vdW single point on a slab in our DFT code, with a search for lower electronic states, 2 runs (119 to 121 atoms): 74 to 205 s each on 16 vCPUs (AMD EPYC, Intel Xeon).", "RPBE single point on a slab in our DFT code, with a search for lower electronic states, 2 runs (119 to 121 atoms): 55 to 58 s each on 16 vCPUs (AMD EPYC).", "rev-vdW-DF2 force constants of an adsorbate by finite differences in our DFT code (121 atoms): 257 s on 16 vCPUs (AMD EPYC)."]}